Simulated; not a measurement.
{"formula": "RbBiS2", "space_group": "R-3m", "property": "relaxed structure and formation energy", "method": {"name": "r²SCAN+rVV10", "program": "dft", "known_error": "On compounds with a large volume per atom in our tests, it missed measured formation enthalpies by 0.06 eV per atom and volumes by 1.7% on average. Its competing phases and elements may have used one too. Put on one zero, their energies agreed within 0.13 meV per atom in nine of ten, but about one magnetic run in fifty ended in another state."}, "notes": ["A learned potential took the relaxation's first steps, and DFT finished it. No distortion of lower symmetry was looked for, except any that an order of spins or orbitals brings, so the crystal may be unstable against one.", "The values with spin–orbit coupling rest on a further run, with no atom moved. All the others leave it out. In our tests on four compounds of Pb, formation energies lay 0.12 eV per atom below measured enthalpies on average without the coupling, and 0.03 below with it.", "The hull is built from a list of measured and predicted phases of these elements, in the same method. Most of those were relaxed by a learned potential and then loosely by DFT, which in a few left the potential's cell as it was.", "Without spin–orbit coupling, which lowers free atoms of Tl, Pb, Bi and Po, the cohesive energy is too high.", "The formation energy is relative to bcc Rb, rhombohedral Bi and orthorhombic S₈.", "Without spin–orbit coupling, the gap in r²SCAN+rVV10 of a compound of Pb, Bi or Po can be far wider than the real one, as it is in PbTe and Bi₂Te₃.", "With spin–orbit coupling a gap in r²SCAN+rVV10 is usually too narrow, so it needn't be nearer the real one than the gap without."], "structure": {"cell": {"a": 4.131, "c": 23.009}, "sites": [["Rb", "3a", 0, 0, 0], ["Bi", "3b", 0, 0, 0.5], ["S", "6c", 0, 0, 0.2345]], "relaxed_in": "r²SCAN+rVV10", "before_relaxation": {"source": "a calculated one from the Materials Project", "space_group": "R-3m", "cell": {"a": 4.155, "c": 23.142}, "sites": [["Rb", "3a", 0, 0, 0], ["Bi", "3b", 0, 0, 0.5], ["S", "6c", 0, 0, 0.2338]]}}, "values": {"formation_energy_eV_per_atom": -0.934, "energy_above_hull_meV_per_atom": 0, "cohesive_energy_eV_per_atom": 3.32, "band_gap_eV": 1.69, "gap_is_direct": false, "least_direct_gap_eV": 2.06, "density_g_per_cm3": 5.25, "volume_Å3_per_atom": 28.34, "magnetic_order": "none", "formation_energy_with_spin_orbit_eV_per_atom": -0.845, "band_gap_with_spin_orbit_eV": 1.17, "least_direct_gap_with_spin_orbit_eV": 1.52, "dimensions_of_bonding": 3, "is_polar": false, "nearest_neighbours_Å": {"Bi–S": 2.85, "Rb–S": 3.3}, "neighbours": {"Rb": "6 S at 3.30 Å [RbS₆ octahedron, angles 78 to 102°]", "Bi": "6 S at 2.85 Å [BiS₆ octahedron]", "S": "3 Bi at 2.85 Å and 3 Rb at 3.30 Å"}, "lowest_mixture_of_other_formulas": [{"formula": "Rb3Bi7S12", "space_group": "Cm", "share_of_atoms": 0.611, "formation_energy_eV_per_atom": -0.716, "structure_is_by_analogy": true}, {"formula": "Rb3BiS3", "space_group": "P2_13", "share_of_atoms": 0.389, "formation_energy_eV_per_atom": -1.137, "structure_is_by_analogy": true}], "energy_above_that_mixture_meV_per_atom": -54}, "measured": ["Measured: band gap 1.36 eV (300 K, thermal gap)."], "notes_on_the_results": {"notes": ["Through its 6 S, Bi shares edges with 6 Bi. That count leaves out Rb.", "Learned potentials relaxed some other structures of this formula and put them higher, and DFT didn't calculate them, so one may still be lower. The nearest are in space groups P-1 and P2_1/c, and are estimated to lie about 55 and 70 meV per atom higher.", "The relaxed crystal is itself among the listed phases, one from the Materials Project, and the Materials Project or the COD lists a sample in its space group.", "No moments survive from a start with parallel spins.", "The band gap is indirect, from a point near k = (0.21, 0.21, 1.5) to the zone-boundary point k = (0, 0, 1.5). The least direct gap lies at the zone-boundary point k = (0, 0, 1.5). Here k is in the reciprocal axes of the conventional cell."]}, "run_times": {"relaxation_and_ground_state": ["r²SCAN+rVV10 single point, 3 runs (4 atoms): from 3 s (50 k-points) to 14 s (392 k-points) on 4 vCPUs, summing to 21 s.", "r²SCAN+rVV10 relaxation (4 atoms, 100 k-points, 5 steps): 4 s on 4 vCPUs (AMD EPYC 9R45).", "r²SCAN+rVV10 single point with band energies, 2 runs (4 atoms, 100 k-points): 4 s (bands at 69 k-points) and 5 s (bands at 66 k-points) on 4 vCPUs (AMD EPYC 9R45).", "r²SCAN+rVV10+SOC single point with band energies, 2 runs (4 atoms, 50 k-points): 4 s (bands at 11 k-points) and 6 s (with a search for the band edges over many further k-points) on 4 vCPUs (AMD EPYC 9R45).", "Together these used 2.9 vCPU-minutes."]}}